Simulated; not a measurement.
{"material": "amorphous Si oxynitride with 77% N", "nominal_atomic_percent": {"N": 45.49, "O": 13.59, "Si": 40.92}, "how_its_cells_were_made": "The learned potential PET-MAD-S 1.6 cooled 6 melts of about 99 atoms (starting temperature 4000 to 4200 K) at 87 to 93 K/ps, with its pressure corrected to DFT's, to 45% of their starting temperature, and then to 300 K in a few ps. VASP, in r²SCAN+rVV10 without spin, then relaxed each glass's atoms and volume at 0 K. Springs kept the hot anions from pairing. So fast a quench leaves more disorder than a real glass has, and the composition may really crystallise or unmix.", "cell": "Number 3 of 6. One cell's values scatter about the glass's.", "atoms_in_the_cell": {"N": 46, "O": 13, "Si": 41}, "structure": {"method": "A learned potential's quench, last relaxed in r²SCAN+rVV10 by our DFT code.", "cubic_cell_side_angstrom": 10.438, "positions_angstrom": {"N": [[3.14, 5.38, 9.91], [7.9, 1.91, 1.65], [9.95, 1.96, 10.3], [4.45, 7.33, 8.43], [1.34, 2.09, 5.36], [6.04, 8.63, 6.5], [5.36, 1.67, 2.92], [6.01, 1.51, 5.43], [1.17, 9.51, 0.92], [2.79, 4.91, 4.67], [9.37, 5.95, 1.16], [6.74, 9.0, 9.05], [2.02, 3.47, 7.46], [0.32, 7.25, 5.95], [0.83, 0.27, 3.05], [10.12, 3.49, 2.25], [5.83, 0.15, 0.6], [1.37, 8.46, 8.26], [1.97, 2.03, 1.06], [8.25, 3.29, 4.39], [9.1, 8.72, 2.1], [5.44, 0.87, 8.21], [9.57, 5.79, 3.8], [8.47, 8.01, 7.41], [6.81, 6.04, 8.02], [1.56, 5.56, 2.03], [6.95, 10.27, 3.24], [2.54, 0.69, 7.6], [6.86, 3.2, 6.96], [9.82, 5.96, 8.39], [5.74, 6.03, 0.39], [8.15, 4.12, 10.22], [4.65, 6.68, 5.73], [6.94, 7.51, 2.29], [0.62, 4.38, 10.27], [7.85, 1.2, 9.27], [2.94, 8.6, 6.03], [4.32, 6.2, 3.01], [0.72, 8.05, 3.63], [0.87, 9.86, 5.76], [2.14, 5.96, 7.17], [4.33, 7.98, 0.8], [5.53, 4.1, 4.36], [8.38, 8.41, 4.74], [4.41, 4.68, 7.55], [9.72, 9.6, 9.44]], "O": [[3.6, 10.23, 9.77], [1.0, 7.12, 10.33], [3.44, 10.33, 1.95], [4.73, 9.59, 4.43], [8.34, 5.51, 6.02], [0.2, 4.38, 5.77], [3.62, 3.76, 2.38], [3.58, 2.55, 9.28], [10.42, 1.39, 7.75], [8.33, 7.45, 10.13], [6.18, 3.86, 1.7], [5.85, 3.75, 9.42], [7.8, 0.19, 6.73]], "Si": [[8.41, 6.28, 7.45], [6.06, 4.42, 7.93], [7.71, 9.03, 6.24], [1.99, 9.61, 7.11], [10.32, 5.24, 2.37], [1.41, 1.93, 7.05], [6.44, 0.18, 9.43], [1.43, 8.34, 5.16], [0.31, 9.17, 2.39], [4.34, 6.69, 10.02], [8.35, 2.41, 0.0], [8.4, 8.63, 9.03], [4.49, 5.48, 4.6], [1.93, 0.53, 1.65], [0.99, 0.69, 4.67], [6.54, 0.89, 1.94], [6.49, 4.53, 0.25], [4.28, 9.71, 0.72], [0.8, 8.72, 9.88], [1.8, 4.55, 6.1], [2.89, 5.11, 2.94], [9.62, 0.85, 9.07], [6.59, 1.39, 7.04], [6.62, 3.12, 5.24], [8.72, 2.81, 2.82], [5.63, 0.49, 4.15], [0.77, 6.89, 7.58], [1.67, 5.66, 0.29], [8.41, 7.34, 1.3], [7.75, 8.8, 3.18], [4.6, 8.43, 5.6], [3.82, 6.26, 7.21], [5.1, 3.34, 2.82], [6.08, 7.73, 8.01], [0.63, 2.88, 0.74], [9.8, 7.34, 4.54], [9.26, 4.64, 5.02], [3.2, 4.0, 8.62], [3.79, 1.04, 8.71], [5.37, 6.95, 1.83], [9.55, 5.17, 10.0]]}}, "density": {"method": "The volume that VASP's r²SCAN+rVV10 gave after the learned potential's quench.", "known_error": "It was 4% from the measured density (root mean square) in 45 oxide glasses and dense films.", "g_per_cm3": 2.93}, "thermal_conductivity": {"method": "Calculated by the harmonic theory of Allen and Feldman, in r²SCAN+rVV10 without spin, by our plane-wave PAW DFT code. That relaxed the cell's atoms again at its volume, to 0.003 eV/Å, and found its force constants by perturbation theory, at 500 eV and Γ. They were interpolated to 4×4×4 wavevectors, with the long-ranged forces of the Born charges. A mode's diffusivity sums its couplings to the others by the heat flux, and we gave that sum's delta function a Gaussian's standard deviation of 1.8 meV, which is four spacings of the lower half of the modes. The modes have Bose–Einstein statistics, and the structure is frozen at every temperature. Anharmonicity, the long free paths of sound waves, any electrons' heat and a film's interfaces are left out.", "known_error": "It usually reads low, and it failed its check on films. For about 55 bulk oxide glasses at room temperature, it gave a median 0.8 of the measured value, and 0.65 to 1.1 for eight in ten. About a quarter of those were measured as diffusivities, which we multiplied by our own heat capacities. For 19 oxide and nitride films the median was 0.8 too, but that range was 0.5 to 1.6, and it predicted the changes between one laboratory's films no better than assuming none. In–Zn and In–Ga–Zn oxides read 0.45 to 0.75, and no oxide of Hf or Zr could be checked. Other temperatures are nearly unchecked, and the cold values can be much lower still, as Si₃N₄'s was at 100 K.", "cautions": ["Some of these results are doubtful; see the notes after them."], "at_300_k_w_per_m_k": 1.36, "along_x_y_and_z_at_300_k_w_per_m_k": [1.27, 1.33, 1.48], "by_temperature_w_per_m_k": {"100 K": 0.486, "150 K": 0.797, "200 K": 1.04, "250 K": 1.22, "300 K": 1.36, "400 K": 1.55, "500 K": 1.66, "600 K": 1.74}, "notes_on_the_results": {"cautions": ["In this cell, halving or doubling the Gaussian changes the value at 100 K by 16%."]}}, "dielectric_response": {"method": "Perturbation theory in r²SCAN+rVV10 by our DFT code, on a shifted 2×2×2 mesh, with the ions' part from the harmonic modes at Γ. One soft mode can dominate that part in a cell.", "known_error": "These weren't themselves checked against measurements. In 356 oxide cells both constants were a median 2% above those of a method in VASP, whose static constant erred by about 25% against measured oxides. That one was 1.6 to 1.8 times too high for five of nine films with much La or Zr, and only 0.4 to 0.6 of the four highest measured constants, those of Nb₂O₅, SrTa₂O₆, LaLuO₃ and a bismuth borate.", "electronic_dielectric_constant": 3.71, "static_dielectric_constant": 7.33, "mean_born_charges_e": {"N": -2.35, "O": -2.02, "Si": 3.28}}, "run_times": ["r²SCAN+rVV10 relaxation, perturbation theory with a field and Allen–Feldman sums in our DFT code (100 atoms): 384 s on 16 vCPUs (AMD EPYC)."]}